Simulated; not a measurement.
{"formula": "Mn2FeSi", "space_group": "F-43m", "property": "surface energy and work function", "of": {"face": "(1 1 1)", "terminations": ["Mn, with Si at 0.82 Å beneath it as cut", "Mn, with Fe at 0.82 Å beneath it as cut"]}, "method": {"name": "r²SCAN on a slab", "program": "dft", "known_error": "In our r²SCAN tests on four faces of Fe and Ni, work functions were 0.25 to 1.0 eV too low, and Fe's mean surface energy matched measurement; other magnets' are untested."}, "notes": ["Those differ slightly, which adds to the error of any difference between the runs, and can by itself fail a check.", "The slab was started in the crystal's magnetic order, and no other was tried at the face.", "The surface stress is rough: in our test on one face of a metal, it went from 0.8 to 1.9 N/m with the mesh and the thickness.", "The moments are sizes, for each element's outermost atoms, however deep those lie. Each is within a sphere whose radius is about 0.4 of its atom's shortest bond, so a change in that bond at the face changes the value by that alone.", "The cut breaks 28.9 Mn–Fe (2.45 to 2.83 Å), 28.9 Mn–Si (2.45 to 2.83 Å), 21.7 Mn–Mn (2.45 Å) and 7.2 Fe–Si (2.45 Å) bonds per nm², for the two new faces together.", "The slab's two sides differ, so its energy and stress are their means, and any pair of numbers is in the order of the terminations.", "The slab is bare and stoichiometric. A learned potential (PET-OMat) chose its cut and starting positions, from which r²SCAN relaxed it, with its middle held. A reconstruction may have been missed, and no other thickness was tried.", "The remaining notes are on the crystal's structure and ground state.", "r²SCAN puts the magnetic metals Cr, Fe and Co too low in energy beside many of their compounds, so one that has been made can seem unstable, most of all where that element is among its competing phases.", "r²SCAN can give a metal moments that are too large, or that the real one lacks, and can choose the wrong order."], "caution": "The crystal's structure or ground state is in some doubt; see the notes after the results.", "values": {"mean_surface_energy_J_per_m2": 2.29, "work_function_eV": [2.9, 3.67], "mean_tensile_surface_stress_averaged_over_directions_N_per_m": 1.2, "outer_atoms_move_out_from_slab_middle_A": [{"Mn": 0.08}, {"Mn": 0.19}], "moment_within_spheres_of_topmost_atoms_μB": [{"Mn": 3.95, "Fe": 1.41}, {"Mn": 3.87, "Fe": 1.19}], "their_moment_within_spheres_in_the_crystal_μB": [{"Mn": 2.07, "Fe": 1.11}, {"Mn": 2.96, "Fe": 1.11}]}, "structure": {"cell": {"a": 5.653}, "sites": [["Mn", "4a", 0, 0, 0], ["Mn", "4c", 0.25, 0.25, 0.25], ["Fe", "4b", 0.5, 0.5, 0.5], ["Si", "4d", 0.75, 0.75, 0.75]], "relaxed_in": "r²SCAN", "starting_structure": "a calculated one from the Open Quantum Materials Database", "slab": {"atoms": 16, "thickness_A": 13.1, "surface_cell": {"a": 4.0, "b": 4.0, "gamma": 120.0}}}, "ground_state": {"method": "r²SCAN", "program": "dft", "energy_above_hull_meV_per_atom": 53, "magnetic_order": "ferrimagnetic"}, "notes_on_the_results": {"notes": ["The remaining notes are on the crystal's structure and ground state.", "Learned potentials relaxed some other structures of this formula and put them higher, and DFT didn't calculate them, so one may still be lower."]}, "run_times": {"this_property": ["The learned potential PET-OMat, first guess at the structure, which DFT may not use (4 atoms): 8 s on 4 vCPUs (Intel Xeon).", "The learned potential PET-OMat, screening and relaxations of candidate slabs, 3 runs (at most 96 atoms): from 20 s (1 face) to 56 s (7 faces) on 16 vCPUs, summing to 99 s.", "r²SCAN relaxation in a fixed cell, 2 runs (spin-polarised, cell with vacuum, 5 steps): 65 s (16 atoms, 100 k-points) and 77 s (24 atoms, 70 k-points) on 16 vCPUs.", "r²SCAN single point (24 atoms, 140 k-points, spin-polarised, cell with vacuum): 1.9 min on 16 vCPUs (AMD EPYC).", "r²SCAN single point, 3 runs (spin-polarised): from 57 s (4 atoms, 3,920 k-points) to 3.0 min (16 atoms, 196 k-points, cell with vacuum) on 4 vCPUs, summing to 5.0 min.", "r²SCAN single point (4 atoms, 4,620 k-points, spin-polarised): 6.6 min on 4 vCPUs (Intel Xeon 6975P-C).", "r²SCAN relaxation in a fixed cell (16 atoms, 100 k-points, spin-polarised, cell with vacuum, 5 steps): 36 s on 16 vCPUs (Intel Xeon).", "r²SCAN single point (16 atoms, 196 k-points, spin-polarised, cell with vacuum): 33 s on 16 vCPUs (Intel Xeon).", "Together these used 2.7 vCPU-hours.", "These runs were for 3 cuts of its faces together."]}}